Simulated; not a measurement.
{"step": "C2H4* → 2 CH2*", "face": "hexagonal MoSi₂(10-11)", "about": "Part of a network of reactions for the thermal atomic layer deposition of MoSi2 on itself. The slab was cut from the crystal at rev-vdW-DF2's lattice (a = 4.612, c = 6.600 Å), and is 6.8 Å thick, with its lowest 45% of atoms held and Si outermost. In rev-vdW-DF2 it had the lowest surface energy, by only 0.7%, of 24 endings of 6 low-index faces that aren't polar, each in its smallest cell, at chemical potentials midway between those of the film's equilibria with its two neighbouring solids. In rev-vdW-DF2's tests of this slab with Cl, CO and an adatom, a finer k-mesh than the energies' moved an energy of adsorption by up to 0.02 eV (1.5%), a wider cell (where the site was the same) by 0.02 eV (1.3%), and more held layers by 0.03 eV (2.0%), where the percentages are of those energies' mean size. The solid MoSi2 of a cycle's reactions is the usual form, against which this one's static energy is +0.028 eV an atom in rev-vdW-DF2. The film is taken to be this form of the crystal, though it may grow in another, or be amorphous.", "method": "Plane-wave PAW DFT in our DFT code. rev-vdW-DF2 made the structures and vibrations, from starts that learned potentials proposed, and r²SCAN+rVV10, optB88-vdW and RPBE are single points on those structures. optB88-vdW is close kin to rev-vdW-DF2, so their agreement shows little, and RPBE has no dispersion, so it binds large fragments too weakly. A star marks what is adsorbed. Each fragment is alone in its cell on a clean face, where a film that grows is crowded and rough. Energies are electronic, with no zero-point energy unless they say so. The slab is Mo18Si42, with its lowest 27 atoms held, in a cell of 1.07 nm² by 22.5 Å, with a dipole correction. Its k-mesh is 2×2 shifted for structures and 3×3 for energies, which are extrapolated from a Gaussian smearing of 0.2 eV. Each energy had a search for lower electronic states. rev-vdW-DF2's also tested for a magnet, and the other methods have spin only where it found one. Wavenumbers are with the slab held still, so by the reduced mass the stretch of a bond to one of its atoms is too low, by up to about half where that atom is much the lighter. Reactants and products are each at their lowest found, and apart, from runs that aren't among those timed here. Free molecules and solids were relaxed in rev-vdW-DF2 too, in cells and meshes of their own, and each method has one cutoff for them and the slab. Atoms count as bonded within 1.22 times the sum of their covalent radii plus 0.1 Å, and hollows of different stacking aren't told apart.", "search": "The learned potential PET-MAD began 18 scans and 40 guesses with the bonds half made, and refined the lowest, which it also tried at 24 other places. Another learned potential climbed from 32 copies of the lowest tops. DFT tried 3 of the lowest paths, and a lower one may exist. Moves between sites and conformers are taken to be faster than the step. One calculator jumped between all these structures, which is the likely cause of any warning on its trajectory's energy.", "known_errors": ["Against 15 barriers of small molecules on Ru, Rh, Ir and NiAl, derived from measurements (three are those of functionals that match molecular beams, one of them RPBE), the mean absolute error was 0.41 eV (46% of the mean size) in rev-vdW-DF2, 0.50 (55%) in r²SCAN+rVV10, 0.35 (39%) in optB88-vdW and 0.16 (18%) in RPBE. On average rev-vdW-DF2 put the 7 from the gas 0.56 eV (77%) too low, the 5 splittings on the surface 0.29 eV (31%) too low and the 3 recombinations 0.28 eV (22%) too high. In rev-vdW-DF2, 29 differences between them of over 0.2 eV (0.87 on average) were 58% off, and 86% had the right sign. So rev-vdW-DF2 missed our pass mark (0.2 eV and 25%, with differences under 50% off and 85% right in sign). RPBE met it. Trends between faces are barely tested. No measured case had a halogen, a precursor or a large ligand, or was on Mo or a silicide.", "A random 162 steps were searched again on PET-MAD alone, about three times as hard and from another seed. In rev-vdW-DF2 its top was over 0.1 eV lower (about 14% of a typical barrier) in 24, and that much higher in 11. Only 10 of the lower ones were converged saddles that lead to the products, and those were at most 0.5 eV lower.", "As a test of the program alone, VASP made r²SCAN+rVV10 single points on the same structures for 1099 steps of smaller fragments without spin. Its barriers differed from our DFT code's by a mean 0.004 eV (0.6% of their mean size), and by at most 0.03."], "outcome": "The top is a saddle that was converged on DFT's forces, with a negative curvature along its mode. DFT relaxations from its two sides gave the structures before and after it. Those could stop at 0.05 eV/Å, so either may be a shelf and no true minimum.", "top_above_the_reactants_eV": {"rev-vdW-DF2": 1.51, "r²SCAN+rVV10": 1.62, "optB88-vdW": 1.53, "RPBE": 1.75, "range": "0.24 eV, 15% of their mean size (0.11 eV without RPBE)"}, "top_above_the_free_molecule_eV": {"rev-vdW-DF2": 0.06, "r²SCAN+rVV10": -0.07, "optB88-vdW": 0.14, "RPBE": 0.86, "range": "0.93 eV, 329% of their mean size (0.21 eV without RPBE)", "signs": "differ"}, "reaction_energy_eV": {"rev-vdW-DF2": -0.15, "r²SCAN+rVV10": -0.24, "optB88-vdW": -0.15, "RPBE": -0.14, "range": "0.10 eV, 59% of their mean size (0.09 eV without RPBE)", "signs": "agree"}, "rates": {"about": "By transition-state theory, at kT/h over the highest in free energy of the top and the two sides, with no tunnelling, diffusion or count of equivalent paths. Where two fragments meet, a constant is per site, and is to be multiplied by both coverages. The adsorbate's atoms vibrate harmonically on a rigid slab, with imaginary modes and those under 50 cm⁻¹ raised to that, which understates the entropy of what is loosely bound.", "°C": [200, 300, 400], "forward": {"rev-vdW-DF2_zero_point_change_to_the_top_eV": -0.08, "rev-vdW-DF2_prefactor_over_the_top_at_300_°C_per_s": "5.3e+12", "log10_rate_constant_per_s": {"rev-vdW-DF2": [-2.5, 0.2, 2.1], "r²SCAN+rVV10": [-3.7, -0.8, 1.3], "optB88-vdW": [-2.8, 0.0, 1.9], "RPBE": [-5.2, -2.0, 0.3], "range": [2.7, 2.2, 1.8], "range_without_RPBE": [1.2, 1.0, 0.8]}}, "backward": {"rev-vdW-DF2_zero_point_change_to_the_top_eV": -0.01, "rev-vdW-DF2_prefactor_over_the_top_at_300_°C_per_s": "9.3e+12", "log10_rate_constant_per_s": {"rev-vdW-DF2": [-4.6, -1.5, 0.7], "r²SCAN+rVV10": [-6.7, -3.2, -0.8], "optB88-vdW": [-4.8, -1.7, 0.5], "RPBE": [-7.1, -3.6, -1.1], "range": [2.5, 2.1, 1.8], "range_without_RPBE": [2.1, 1.7, 1.5]}}, "from_the_gas": {"about": "Of an ideal gas that is trapped at every collision, and then either leaves or takes this step, on 15 sites a nm².", "collisions_per_site_and_s_at_10_Pa": [15000.0, 14000.0, 13000.0], "log10_chance_per_collision": {"rev-vdW-DF2": [-4.9, -4.7, -4.6], "r²SCAN+rVV10": [-3.5, -3.5, -3.5], "optB88-vdW": [-5.7, -5.4, -5.1], "RPBE": [-13.4, -11.7, -10.5], "range": [9.9, 8.2, 7.0], "range_without_RPBE": [2.2, 1.9, 1.6]}}}, "in_rev-vdW-DF2": {"apart": {"C2H4*": "C to 1 Si (×2)", "CH2*": "C to 2 Si"}, "along_the_path": {"before": {"eV_against_the_top_on_the_structures_mesh": -0.48, "parting_C1–C4_Å": 1.53, "bonded": "C to 1 Mo and 1 Si (×2)"}, "top": {"eV_against_the_top_on_the_structures_mesh": 0.0, "parting_C1–C4_Å": 2.05, "bonded": "C to 1 Mo and 1 Si (×2)"}, "after": {"eV_against_the_top_on_the_structures_mesh": -0.8, "parting_C1–C4_Å": 2.85, "bonded": "C to 1 Mo and 2 Si; C to 1 Mo and 1 Si"}}, "at_the_top": {"bonds_to_the_slab_Å": {"C1–Si(s)": [1.96], "C1–Mo(s)": [2.31], "C4–Si(s)": [1.93], "C4–Mo(s)": [2.37]}, "own_bonds_Å": {"C1–H2": 1.09, "C1–H3": 1.1, "C4–H5": 1.09, "C4–H6": 1.1}, "bader_charge_e": -1.39, "bader_charges_e": {"C1": -0.75, "H2": 0.05, "H3": 0.04, "C4": -0.82, "H5": 0.05, "H6": 0.04}, "work_function_eV": {"clean": 5.07, "with_it": 4.54}, "d_band_centre_of_the_bonded_atoms_when_clean_eV": -0.1, "largest_move_of_a_slab_atom_Å": 0.36, "wavenumbers_cm-1": "430i 194 220 311 406 510 601 682 902 930 1012 1068 1319 1338 2958 2977 3037 3051", "structure_Å": "C1 0.00 0.00 1.01; H2 -0.73 0.51 1.65; H3 0.80 -0.44 1.63; C4 -1.19 -1.67 0.95; H5 -1.59 -1.24 1.87; H6 -0.54 -2.52 1.19; Mo(s) -0.43 -0.79 -1.12; Si(s) 0.68 1.56 0.03; Si(s) -2.80 -2.23 0.04"}}, "notes": ["No barrier was sought between the gas and its adsorbed state."], "run_times": ["a search for a fragment's poses with the learned potential PET-MAD (66 atoms): 120 s on 16 vCPUs (AMD EPYC).", "a search for a step's saddles with the learned potential PET-MAD (66 atoms): 676 s on 16 vCPUs (AMD EPYC).", "rev-vdW-DF2 search for a saddle and its ends in our DFT code, with the learned potential PET-MAD choosing the steps, 2 runs (66 atoms): 333 to 441 s each on 16 vCPUs (AMD EPYC, Intel Xeon).", "rev-vdW-DF2 relaxation of a slab in our DFT code (60 atoms): 35 s on 16 vCPUs (Intel Xeon).", "rev-vdW-DF2 single point on a slab in our DFT code, with a search for lower electronic states, 3 runs (60 to 66 atoms): 17 to 607 s each on 16 vCPUs (AMD EPYC, Intel Xeon).", "r²SCAN+rVV10 single point on a slab in our DFT code, with a search for lower electronic states, 2 runs (60 to 66 atoms): 61 to 139 s each on 16 vCPUs (AMD EPYC, Intel Xeon).", "optB88-vdW single point on a slab in our DFT code, with a search for lower electronic states, 2 runs (60 to 66 atoms): 58 to 101 s each on 16 vCPUs (Intel Xeon).", "RPBE single point on a slab in our DFT code, with a search for lower electronic states, 2 runs (60 to 66 atoms): 17 to 34 s each on 16 vCPUs (AMD EPYC, Intel Xeon).", "searches for saddles and their ends with a learned potential, and not DFT (66 atoms): 17 s on one shared H100.", "rev-vdW-DF2 force constants of an adsorbate by finite differences in our DFT code (66 atoms): 331 s on 16 vCPUs (AMD EPYC)."]}